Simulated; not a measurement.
{"formula": "La3SbPO", "space_group": "P2_1/m", "property": "Mössbauer parameters", "of": {"nucleus": "121Sb"}, "method": {"name": "r²SCAN+rVV10", "program": "dft", "known_error": "In our tests its isomer shifts missed 16 measured ones by 0.5 mm/s on average, and its quadrupole couplings missed 83 measured ones of various elements, three of them Sb's, by 10% in the median."}, "notes": ["The parameters are for atoms at rest. Velocities are for the γ ray of 37.13 keV. The coupling is eQVzz, for the ground level's tabulated quadrupole moment Q of −543 mb (Stone, IAEA, INDC(NDS)-0833, 2021).", "The isomer shift is against InSb, from the density at the nucleus by a straight line that is fitted to the measured shifts of 16 sites. In our tests that line put InSb itself at +0.47 mm/s, and not at zero. How well it ranks similar crystals hasn't been tested.", "Spin–orbit coupling is left out, which can move the gradients at and beside Sb. In our tests it moved some heavy elements' by next to nothing, and Bi's in Bi₂Se₃ by over half."], "structure": {"cell": {"a": 8.975, "b": 4.281, "c": 9.293, "beta": 102.05}, "sites": [["La", "2e", 0.0726, 0.25, 0.3349], ["La", "2e", 0.3278, 0.25, 0.9798], ["La", "2e", 0.6129, 0.25, 0.352], ["Sb", "2e", 0.6738, 0.25, 0.725], ["P", "2e", 0.1566, 0.25, 0.6571], ["O", "2e", 0.5869, 0.25, 0.0912]], "relaxed_in": "r²SCAN+rVV10", "starting_structure": "a calculated one from the Alexandria database"}, "values": {"sites": {"Sb": {"isomer_shift_mm_per_s": 1.19, "quadrupole_coupling_mm_per_s": -2.85, "Vzz_1e21_V_per_m2": 6.5, "asymmetry": 0.06, "Vzz_axis": "at 79° to its shortest bond (to La)"}}}, "ground_state": {"method": "r²SCAN+rVV10", "program": "dft", "energy_above_hull_meV_per_atom": 45, "magnetic_order": "none"}, "notes_on_the_results": {"notes": ["By Löwdin's projections, Sb's valence shell holds 1.55 s and 3.97 p electrons, of which the p orbital along the axis of Vzz holds 1.34 electrons, and the two across it 1.32 each on average. These counts move charge from anions to cations, so they compare only between sites with like neighbours, and to about 0.03 electron. In our tests an imbalance of under 0.2 electron followed the gradient poorly. In a few test crystals an s electron was worth about −19 mm/s of shift, and a p electron +1."]}, "run_times": {"this_property": ["r²SCAN+rVV10 single point with electric field gradients, 2 runs (12 atoms): 18 s (252 k-points) and 34 s (560 k-points) on 16 vCPUs (AMD EPYC).", "r²SCAN+rVV10 single point (12 atoms, 252 k-points): 29 s on 16 vCPUs (AMD EPYC).", "Together these used 22 vCPU-minutes."]}}